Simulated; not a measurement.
{"formula": "La2Pt4CuP3", "space_group": "P-4m2", "property": "electric field gradients and quadrupole couplings", "method": {"name": "r²SCAN", "program": "dft", "known_error": "In our tests on 74 crystals, 83 quadrupole couplings of various elements lay typically 10% from the measured ones, and within 25% four times in five, though small ones can be far off."}, "notes": ["The gradients are for atoms at rest. Vzz is the tensor's principal value of largest size. A coupling is the size of eQVzz/h, for the isotope's tabulated quadrupole moment Q (Stone, IAEA, INDC(NDS)-0833, 2021). A site's number counts its element's sites in the structure's order.", "Spin–orbit coupling is left out, which can move the gradients at and beside Pt. In our tests it moved some heavy elements' by next to nothing, and Bi's in Bi₂Se₃ by over half."], "caution": "Some of these results are doubtful; see the notes after them.", "structure": {"cell": {"a": 4.313, "c": 9.632}, "sites": [["La", "2g", 0, 0.5, 0.252], ["Pt", "1a", 0, 0, 0], ["Pt", "1b", 0.5, 0.5, 0], ["Pt", "2g", 0, 0.5, 0.6223], ["Cu", "1c", 0.5, 0.5, 0.5], ["P", "1d", 0, 0, 0.5], ["P", "2g", 0, 0.5, 0.8688]], "relaxed_in": "r²SCAN", "starting_structure": "a calculated one from the Alexandria database"}, "values": {"sites": {"La": {"Vzz_1e21_V_per_m2": -1.58, "asymmetry": 0.5, "isotope": "139La", "quadrupole_coupling_size_MHz": 7.85, "highest_NQR_line_MHz": 1.64}, "Pt1": {"Vzz_1e21_V_per_m2": null}, "Pt2": {"Vzz_1e21_V_per_m2": null}, "Pt3": {"Vzz_1e21_V_per_m2": null}, "Cu": {"Vzz_1e21_V_per_m2": 2.62, "asymmetry": 0.0, "Vzz_axis": "along c", "isotope": "63Cu", "quadrupole_coupling_size_MHz": 13.9, "highest_NQR_line_MHz": 6.96}, "P1": {"Vzz_1e21_V_per_m2": -1.5, "asymmetry": 0.0}, "P2": {"Vzz_1e21_V_per_m2": -1.28, "asymmetry": 0.54}}}, "ground_state": {"method": "r²SCAN", "program": "dft", "energy_above_hull_meV_per_atom": 99, "magnetic_order": "none"}, "notes_on_the_results": {"notes": ["In 10²¹ V/m², Vzz comes out as −1.56 (asymmetry 0.00) at Pt1, −1.78 (asymmetry 0.00) at Pt2 and +16.9 (asymmetry 0.44) at Pt3. That isn't given as a value, since it's what is left of large parts that cancel, on which our codes have disagreed.", "By Löwdin's projections, Cu's d orbitals hold 9.75 electrons, and dxy + dx²−y² − (dxz + dyz)/2 − dz² is −0.01, with z along the axis of Vzz. These counts move charge from anions to cations, so they compare only between sites with like neighbours, and to about 0.03 electron. A positive imbalance makes Vzz more positive, but uneven p orbitals, which aren't counted, often outweigh it.", "At La, P1 and P2, a coarser mesh of k-points may change the gradient by up to a quarter, or by 0.04 × 10²¹ V/m² where it is small."]}, "run_times": {"this_property": ["r²SCAN single point with electric field gradients (10 atoms, 2,250 k-points): 19 s on 16 vCPUs (AMD EPYC).", "r²SCAN single point with electric field gradients (10 atoms, 1,024 k-points): 93 s on 4 vCPUs (Intel Xeon).", "r²SCAN single point (10 atoms, 486 k-points): 38 s on 4 vCPUs (Intel Xeon).", "Together these used 14 vCPU-minutes."]}}